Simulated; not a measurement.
{"formula": "RhZn13", "space_group": "C2/m", "property": "vacancy", "of": {"defect": "Rh vacancy", "charge": 0}, "method": {"name": "r²SCAN supercell, relaxed in a fixed cell", "program": "dft", "known_error": "In 25 pure metals the vacancy's energy was 0.3 eV from the measured one on average and up to 1.1 eV off; no alloy or metallic compound was checked, and of magnetic compounds only two oxides, whose O vacancies were 0.3 and 0.9 eV too high."}, "notes": ["It is in a supercell of 84 atoms that repeats every 10.2 Å.", "In the compound the chemical potential of Rh is at most its element's, and wherever it is lower, the vacancy costs less by as much."], "caution": "Some of these results are doubtful; see the notes after them.", "values": {"formation_energy_with_its_atom_put_in_its_element_eV": 2.56, "the_same_with_no_atom_moved_eV": 2.94, "element_as": "fcc Rh (space group Fm-3m)", "change_of_net_moment_muB": 0.0}, "structure": {"cell": {"a": 10.762, "b": 7.434, "c": 5.082, "beta": 101.08}, "sites": [["Rh", "2a", 0, 0, 0], ["Zn", "2c", 0, 0, 0.5], ["Zn", "4i", 0.2229, 0, 0.8637], ["Zn", "4i", 0.388, 0, 0.5697], ["Zn", "8j", 0.0799, 0.3042, 0.8237], ["Zn", "8j", 0.1798, 0.1815, 0.3022]], "relaxed_in": "r²SCAN", "starting_structure": "a calculated one from the Materials Project"}, "ground_state": {"method": "r²SCAN", "program": "dft", "energy_above_hull_meV_per_atom": 0, "magnetic_order": "none"}, "notes_on_the_results": {"notes": ["The energy with no atom moved is rough, since it adds the gain by relaxing as found on the relaxation's coarser k-points.", "Relaxing moves the nearest atoms: 12 Zn by 0.09 Å inwards on average.", "The final run's finer k-points raised the vacancy's energy by 0.14 eV, which is included. A learned potential (PET-OMat) gave DFT its first guess, and found no other low minimum by pushing the atoms around this vacancy."]}, "run_times": {"this_property": ["The learned potential PET-OMat, relaxations of a supercell with a vacancy (83 atoms, 1 defect position): 54 s on 16 vCPUs (AMD EPYC).", "r²SCAN relaxation in a fixed cell, 2 runs (16 k-points, 4 steps): 39 s (84 atoms) and 45 s (83 atoms) on 16 vCPUs (AMD EPYC).", "r²SCAN single point, 5 runs: from 29 s (83 atoms, 16 k-points) to 3.0 min (83 atoms, 135 k-points) on 16 vCPUs (AMD EPYC), summing to 6.5 min.", "r²SCAN single point (14 atoms, 96 k-points): 15 s on 4 vCPUs (AMD EPYC).", "Together these used 2.4 vCPU-hours.", "Its runs, timed or not, include those on the perfect crystal, but not any shared ones behind its element's energy."]}}